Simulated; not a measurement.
{"property": "the formation energy and dipole of a step, from a vicinal face", "crystal": "fcc Co", "terrace": "(100)", "step": "the step along [011]", "vicinal_face": "(7 -1 1)", "PBEsol_sizes_ang": {"terraces' width": 8.57, "step's period": 2.45, "step's height": 1.73}, "series": ["The step along [011] on fcc Co(100), by the terraces' width", "The step along [011] between (100) terraces, on the (7 -1 1) faces of fcc crystals, by the crystal"], "method": "Plane-wave PAW DFT in VASP 6.6.1, in r²SCAN+rVV10, PBEsol, RPBE and LDA, with the dataset Co (made for PBE), a cutoff of 400 eV and 0.3 eV of first-order Methfessel–Paxton smearing, from which the energies are extrapolated to none. In rVV10, b is 11.95. PBEsol relaxed the atoms, keeping their symmetry, until no force passed 0.007 eV/Å, with rough real-space projectors and 39 k-points in the whole zone. Each method's energy is a single point on that structure, stretched to the method's own bulk lattice, on 189 k-points in PBEsol and as dense a mesh in the others. Each slab's energy includes a small correction for the truncation of its Ewald sum. The runs began ferromagnetic, with collinear spins. There is no spin–orbit, zero-point or thermal term. No reconstruction was tried, though some real faces and edges have one.", "definitions": "A vicinal face is a regular staircase of terraces and steps, each one layer high. The step's energy is the face's energy less that of its terraces, for each period or length of step, so it includes the steps' interaction at this spacing. The terraces' part is read from a straight line through the energies of relaxed flat slabs of 5 to 15 layers, whose single points have 2048 k-points, at as many Co atoms for the area projected on the terrace. That fit, and the mean that gives the terrace's work function, weight the thicker slabs more. The dipole is the fall in the work function from the flat terrace's, times the face's area for each period of step and the vacuum's permittivity, and is positive with its positive end outward. Each slab was cut from the bulk crystal with a centre of inversion, so that its two faces are alike, and no atom is held. Lengths are in Å, and atoms are listed from the outermost in. Neighbours are those within 2.94 Å as cut. An atom's move and the mean change in its distances to them are from the slab as cut. Its d centre is the mean energy of its filled d states, relative to the Fermi level. Its moment is that within its PAW sphere.", "known_errors": "This method missed our check against 13 measured step energies, some of which are free energies at high temperature. r²SCAN+rVV10's median error was 17% (PBEsol 11%, LDA 14%, RPBE 41%), within our mark of 20%, but only 61% of clearly different pairs came in the right order, where we asked for 80%. Its eight values on Cu, Ag, Pt and Pb were all within 20%, and two on TiN(100) within 31%. On Nb(110) it was five times the measured value, whose surface probably held oxygen. Its dipoles were 28% under the measured one on Cu(111), and 76% under on Pt(111). In PBEsol tests, steps' energies on Cu(111), Cu(100), Ru(0001), Mo(110) and Ir(111) stayed within ±1.5% in slabs 16 to 24 Å thick. Al's were up to 17% higher at 18 Å than at 24 Å with a denser k-mesh and wider smearing, and their dipoles were up to 3.5 times as large, or of the other sign. From 24 to 36 Å, four of Al's then stayed within ±3%, though their dipoles still moved by 10 to 28%. One on Ir(110) varied by ±9% from 18 to 30 Å, one on Pb(100) by ±10% from 18 to 24 Å, and one on Pb(111) by ±13% from 18 to 36 Å. On wide terraces of Cu and Ag, a k-mesh 1.7 times as dense each way moved them by 1 to 3%. Relaxing in each method moved those on Cu, Ru, Mo and TiN(100) by at most 0.5%. None of 13 steps found a lower structure when shaken in a cell twice as long. For cobalt, r²SCAN+rVV10 may be unreliable. Unlike PBEsol, RPBE and the LDA, it puts the fcc crystal below the hcp one in our runs, and its energies of steps on fcc Co(100) are 53 to 71% above PBEsol's.", "step_energy_meV_per_period": {"r²SCAN+rVV10": 360, "PBEsol": 211, "RPBE": 189, "LDA": 215}, "step_energy_meV_per_ang": {"r²SCAN+rVV10": 145.3, "PBEsol": 86.1, "RPBE": 75.3, "LDA": 88.7}, "agreement": "The methods agree on its sign, and their range is 70% of their mean.", "changes_in_PBEsol's_energy_per_period_in_numerical_checks": {"a slab about 13 Å thick in place of 18": "+1 meV (1%)", "a k-mesh about 1.25 times as coarse each way": "+1 meV (1%)", "the two flat slabs of the nearest thicknesses in place of the line through all": "+1 meV (0%)"}, "vicinal_face's_surface_energy_J_per_m2": {"r²SCAN+rVV10": 2.983, "PBEsol": 3.038, "RPBE": 2.281, "LDA": 3.325}, "vicinal_face's_work_function_eV": {"r²SCAN+rVV10": 4.42, "PBEsol": 4.66, "RPBE": 4.28, "LDA": 4.98}, "step_dipole_debye_per_period": {"r²SCAN+rVV10": 0.02, "PBEsol": 0.064, "RPBE": 0.043, "LDA": 0.07}, "change_in_PBEsol's_dipole_on_the_thinner_slab": "+0.002 debye (3%)", "in_PBEsol": {"missing_neighbours_per_period_beyond_the_terraces'": 1.0, "estimate_from_the_terrace's_energy_and_square_roots_of_neighbour_counts_meV_per_period": 288, "fall_in_the_step's_energy_by_relaxation_meV_per_period": 36, "slab": {"face": "(7 -1 1)", "atoms": {"Co": 36}, "thickness_in_the_terrace's_layers": 10.3, "cell_ang": [[2.448, 0.0, 0.0], [1.224, 8.742, 0.0], [0.0, 0.0, 29.0]], "upper_face's_atoms_that_lack_neighbours": ["Co at 2.45 6.99 22.87; 7 neighbours; moved by +0.00 -0.03 -0.11; bonds -2.1%; d centre -2.05 eV; 1.82 μB", "Co at 2.45 4.65 22.44; 8 neighbours; moved by +0.00 +0.02 -0.06; bonds -1.2%; d centre -2.08 eV; 1.81 μB", "Co at 2.45 2.23 21.97; 8 neighbours; moved by +0.00 +0.01 -0.05; bonds -1.0%; d centre -2.08 eV; 1.82 μB", "Co at 1.22 8.59 21.56; 10 neighbours; moved by +0.00 +0.01 +0.04; bonds -0.3%; d centre -2.17 eV; 1.69 μB"]}}, "terrace's_surface_energy_J_per_m2": {"r²SCAN+rVV10": 2.775, "PBEsol": 2.939, "RPBE": 2.19, "LDA": 3.225}, "terrace's_work_function_eV": {"r²SCAN+rVV10": 4.45, "PBEsol": 4.78, "RPBE": 4.36, "LDA": 5.1}, "bulk_lattices_ang": {"r²SCAN+rVV10": {"a": 3.503}, "PBEsol": {"a": 3.462}, "RPBE": {"a": 3.552}, "LDA": {"a": 3.426}}, "bulk_moments_muB": {"r²SCAN+rVV10": 1.88, "PBEsol": 1.62, "RPBE": 1.7, "LDA": 1.53}, "run_times": ["r²SCAN+rVV10 fit of a bulk lattice, in VASP (1 atoms): 258 s on 16 vCPUs (AMD EPYC).", "PBEsol fit of a bulk lattice, in VASP (1 atoms): 46 s on 16 vCPUs (Intel Xeon).", "RPBE fit of a bulk lattice, in VASP (1 atoms): 104 s on 16 vCPUs (AMD EPYC).", "LDA fit of a bulk lattice, in VASP (1 atoms): 99 s on 16 vCPUs (AMD EPYC).", "PBEsol relaxation of a slab, in VASP (36 atoms): 1,299 s on 32 vCPUs (AMD EPYC).", "r²SCAN+rVV10 single point of a slab, in VASP (36 atoms): 8,437 s on 32 vCPUs (AMD EPYC).", "PBEsol relaxation of a slab, in VASP, 12 runs (5 to 26 atoms): 171 to 1,875 s each on 16 vCPUs (AMD EPYC, Intel Xeon).", "r²SCAN+rVV10 single point of a slab, in VASP, 12 runs (5 to 15 atoms): 587 to 11,012 s each on 16 vCPUs (AMD EPYC, Intel Xeon).", "PBEsol single point of a slab, in VASP, 2 runs (36 atoms): 2,060 to 4,588 s each on 32 vCPUs (AMD EPYC).", "PBEsol single point of a slab, in VASP, 15 runs (5 to 26 atoms): 265 to 3,512 s each on 16 vCPUs (AMD EPYC, Intel Xeon).", "RPBE single point of a slab, in VASP (36 atoms): 5,079 s on 32 vCPUs (AMD EPYC).", "RPBE single point of a slab, in VASP, 11 runs (5 to 15 atoms): 239 to 3,030 s each on 16 vCPUs (AMD EPYC, Intel Xeon).", "LDA single point of a slab, in VASP (36 atoms): 4,669 s on 32 vCPUs (AMD EPYC).", "LDA single point of a slab, in VASP, 12 runs (5 to 15 atoms): 192 to 3,329 s each on 16 vCPUs (AMD EPYC, Intel Xeon)."]}